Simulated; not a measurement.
{"formula": "Sr(NO3)2", "space_group": "Fdd2", "property": "Raman spectrum", "method": {"name": "harmonic modes at Γ, from force constants, Born charges and Raman tensors by perturbation theory in r²SCAN, with Placzek's formula for a powder's areas at 532 nm and 300 K, off resonance", "program": "The DFT code, with our own scripts for the modes, their symmetries and their areas", "known_error": "In our tests on 40 insulators, half of 110 measured Raman lines were met within 1.4%, and nine in ten within 7%; the line of largest area was the one that is measured strongest in 8 of 10 crystals (whose spectra we took from memory), and no efficiency was set against a measured one."}, "notes": ["Strongest means of largest area. Widths aren't calculated, and a narrow line may stand taller.", "Only a few kinds of bond are examined in naming a mode's motion, so it may also stretch others.", "Stability away from Γ wasn't calculated.", "The remaining notes are on the crystal's structure and ground state.", "The gap in r²SCAN is typically 20 to 30% too narrow, by our tests."], "caution": "The crystal's structure or ground state is in some doubt; see the notes after the results.", "values": {"lines_allowed_by_symmetry": 51, "strongest_line_cm-1": 1111, "strongest_line_percent_of_area": 23, "strongest_line_efficiency_1e-9_per_cm_per_sr": 93, "total_efficiency_1e-9_per_cm_per_sr": 410, "lines": [{"frequency_cm-1": 40, "symmetry": "B1", "area_percent_of_strongest": null, "kinetic_energy_and_motion": "O 58%, Sr 38%"}, {"frequency_cm-1": 48, "symmetry": "B2", "area_percent_of_strongest": null, "kinetic_energy_and_motion": "O 79%, Sr 19%; turns NO₃ groups"}, {"frequency_cm-1": 70, "symmetry": "A1", "area_percent_of_strongest": 7, "kinetic_energy_and_motion": "O 87%"}, {"frequency_cm-1": 70, "symmetry": "A2", "area_percent_of_strongest": 2, "kinetic_energy_and_motion": "O 73%, Sr 16%"}, {"frequency_cm-1": 72, "symmetry": "B1", "area_percent_of_strongest": 62, "kinetic_energy_and_motion": "O 93%; turns NO₃ groups"}, {"frequency_cm-1": 78, "symmetry": "A2", "area_percent_of_strongest": 5, "kinetic_energy_and_motion": "O 67%, N 17%, Sr 15%; shifts NO₃ groups"}, {"frequency_cm-1": 80, "symmetry": "B2", "area_percent_of_strongest": 29, "kinetic_energy_and_motion": "O 88%; turns NO₃ groups"}, {"frequency_cm-1": 98, "symmetry": "B1", "area_percent_of_strongest": "<1", "kinetic_energy_and_motion": "O 67%, Sr 21%"}, {"frequency_cm-1": 104, "symmetry": "B2", "area_percent_of_strongest": 43, "kinetic_energy_and_motion": "Sr 53%, O 46%"}, {"frequency_cm-1": 107, "symmetry": "A1", "area_percent_of_strongest": 18, "kinetic_energy_and_motion": "O 78%"}, {"frequency_cm-1": 126, "symmetry": "A2", "area_percent_of_strongest": 2, "kinetic_energy_and_motion": "O 91%; turns NO₃ groups"}, {"frequency_cm-1": 127, "symmetry": "B2", "area_percent_of_strongest": "<1", "kinetic_energy_and_motion": "O 78%"}, {"frequency_cm-1": 136, "symmetry": "A1", "area_percent_of_strongest": 6, "kinetic_energy_and_motion": "O 77%"}, {"frequency_cm-1": 138, "symmetry": "B2", "area_percent_of_strongest": 3, "kinetic_energy_and_motion": "Sr 47%, O 45%"}, {"frequency_cm-1": 138, "symmetry": "B1", "area_percent_of_strongest": 15, "kinetic_energy_and_motion": "O 80%; turns NO₃ groups"}, {"frequency_cm-1": 140, "symmetry": "A2", "area_percent_of_strongest": 1, "kinetic_energy_and_motion": "Sr 59%, O 34%"}, {"frequency_cm-1": 148, "symmetry": "A2", "area_percent_of_strongest": "<1", "kinetic_energy_and_motion": "O 91%; turns NO₃ groups"}, {"frequency_cm-1": 151, "symmetry": "B1", "area_percent_of_strongest": 3, "kinetic_energy_and_motion": "O 47%, Sr 46%"}, {"frequency_cm-1": 155, "symmetry": "B1", "area_percent_of_strongest": 7, "kinetic_energy_and_motion": "O 76%, Sr 16%"}, {"frequency_cm-1": 160, "symmetry": "A1", "area_percent_of_strongest": 13, "kinetic_energy_and_motion": "O 80%"}, {"frequency_cm-1": 168, "symmetry": "A1", "area_percent_of_strongest": 54, "kinetic_energy_and_motion": "O 97%; turns NO₃ groups"}, {"frequency_cm-1": 181, "symmetry": "A2", "area_percent_of_strongest": 2, "kinetic_energy_and_motion": "O 83%"}, {"frequency_cm-1": 182, "symmetry": "B2", "area_percent_of_strongest": 2, "kinetic_energy_and_motion": "O 85%; shifts NO₃ groups"}, {"frequency_cm-1": 193, "symmetry": "A2", "area_percent_of_strongest": 12, "kinetic_energy_and_motion": "O 93%; turns NO₃ groups"}, {"frequency_cm-1": 206, "symmetry": "B1", "area_percent_of_strongest": "<1", "kinetic_energy_and_motion": "O 66%, Sr 20%; shifts NO₃ groups"}, {"frequency_cm-1": 213, "symmetry": "A1", "area_percent_of_strongest": "<1", "kinetic_energy_and_motion": "O 70%, Sr 16%; shifts NO₃ groups"}, {"frequency_cm-1": 222, "symmetry": "B2", "area_percent_of_strongest": 2, "kinetic_energy_and_motion": "O 67%, Sr 21%"}, {"frequency_cm-1": 711, "symmetry": "B2", "area_percent_of_strongest": "<1", "kinetic_energy_and_motion": "O 93%; bends NO₃ groups"}, {"frequency_cm-1": 712, "symmetry": "A1", "area_percent_of_strongest": "<1", "kinetic_energy_and_motion": "O 94%; bends NO₃ groups"}, {"frequency_cm-1": 719, "symmetry": "B1", "area_percent_of_strongest": "<1", "kinetic_energy_and_motion": "O 93%; bends NO₃ groups"}, {"frequency_cm-1": 722, "symmetry": "A2", "area_percent_of_strongest": 7, "kinetic_energy_and_motion": "O 93%; bends NO₃ groups"}, {"frequency_cm-1": 753, "symmetry": "B1", "area_percent_of_strongest": 2, "kinetic_energy_and_motion": "O 92%; bends NO₃ groups"}, {"frequency_cm-1": 754, "symmetry": "B2", "area_percent_of_strongest": 1, "kinetic_energy_and_motion": "O 91%; bends NO₃ groups"}, {"frequency_cm-1": 755, "symmetry": "A1", "area_percent_of_strongest": 6, "kinetic_energy_and_motion": "O 90%; bends NO₃ groups"}, {"frequency_cm-1": 756, "symmetry": "A2", "area_percent_of_strongest": "<1", "kinetic_energy_and_motion": "O 89%; bends NO₃ groups"}, {"frequency_cm-1": 810, "symmetry": "A1", "area_percent_of_strongest": "<1", "kinetic_energy_and_motion": "N 76%, O 24%; bends NO₃ groups"}, {"frequency_cm-1": 813, "symmetry": "A2", "area_percent_of_strongest": "<1", "kinetic_energy_and_motion": "N 75%, O 25%; bends NO₃ groups"}, {"frequency_cm-1": 816, "symmetry": "B1", "area_percent_of_strongest": "<1", "kinetic_energy_and_motion": "N 76%, O 24%; bends NO₃ groups"}, {"frequency_cm-1": 818, "symmetry": "B2", "area_percent_of_strongest": "<1", "kinetic_energy_and_motion": "N 76%, O 24%; bends NO₃ groups"}, {"frequency_cm-1": 1104, "symmetry": "B1", "area_percent_of_strongest": 3, "kinetic_energy_and_motion": "O 99%; stretches N–O symmetrically"}, {"frequency_cm-1": 1106, "symmetry": "A2", "area_percent_of_strongest": 1, "kinetic_energy_and_motion": "O 99%; stretches N–O symmetrically"}, {"frequency_cm-1": 1109, "symmetry": "B2", "area_percent_of_strongest": 6, "kinetic_energy_and_motion": "O 99%; stretches N–O symmetrically"}, {"frequency_cm-1": 1111, "symmetry": "A1", "area_percent_of_strongest": 100, "kinetic_energy_and_motion": "O 99%; stretches N–O symmetrically"}, {"frequency_cm-1": 1351, "symmetry": "A1", "area_percent_of_strongest": 4, "kinetic_energy_and_motion": "N 71%, O 29%; stretches N–O antisymmetrically"}, {"frequency_cm-1": 1364, "symmetry": "B2", "area_percent_of_strongest": "<1", "kinetic_energy_and_motion": "N 71%, O 29%; stretches N–O antisymmetrically"}, {"frequency_cm-1": 1375, "symmetry": "A2", "area_percent_of_strongest": 6, "kinetic_energy_and_motion": "N 70%, O 30%; stretches N–O antisymmetrically"}, {"frequency_cm-1": 1414, "symmetry": "B1", "area_percent_of_strongest": 2, "kinetic_energy_and_motion": "N 70%, O 30%; stretches N–O antisymmetrically"}, {"frequency_cm-1": 1462, "symmetry": "B1", "area_percent_of_strongest": 3, "kinetic_energy_and_motion": "N 71%, O 29%; stretches N–O antisymmetrically"}, {"frequency_cm-1": 1469, "symmetry": "A1", "area_percent_of_strongest": 4, "kinetic_energy_and_motion": "N 70%, O 30%; stretches N–O antisymmetrically"}, {"frequency_cm-1": 1470, "symmetry": "A2", "area_percent_of_strongest": "<1", "kinetic_energy_and_motion": "N 70%, O 30%; stretches N–O antisymmetrically"}, {"frequency_cm-1": 1477, "symmetry": "B2", "area_percent_of_strongest": 4, "kinetic_energy_and_motion": "N 70%, O 30%; stretches N–O antisymmetrically"}], "optical_modes_by_where_symmetry_allows_them": {"Raman": "13A2", "Raman and infrared": "12A1 + 13B1 + 13B2"}, "mean_electronic_permittivity": 2.46}, "measured": ["Measured on Sr(NO3)2 (Pa-3): electronic permittivity 2.46."], "structure": {"cell": {"a": 11.276, "b": 12.289, "c": 6.965}, "sites": [["Sr", "8a", 0, 0, 0], ["N", "16b", 0.0265, 0.215, 0.6307], ["O", "16b", 0.0186, 0.3642, 0.2162], ["O", "16b", 0.0352, 0.1994, 0.1182], ["O", "16b", 0.1235, 0.4601, 0.8096]], "relaxed_in": "r²SCAN", "starting_structure": "a calculated one from the Alexandria database"}, "ground_state": {"method": "r²SCAN", "program": "dft", "energy_above_hull_meV_per_atom": 29, "magnetic_order": "none"}, "notes_on_the_results": {"notes": ["Its lines under 50 cm⁻¹ aren't counted among the strongest, in the shares or in the efficiencies. They lie close to the laser's own line, and their areas go nearly as the inverse square of an unsure frequency. As calculated, and in percent of the strongest line above 50 cm⁻¹, those areas are 16 at 40 and 61 at 48 cm⁻¹.", "In the vibration at 1111 cm⁻¹, with the largest move of an atom taken as 0.1 Å, the first-order changes of length include +0.07 to +0.12 Å for N–O (1.23 to 1.26 Å long, and changing most at 1.26) and −0.08 to 0.00 Å for Sr–O (2.60 to 2.97 Å long, and changing most at 2.60).", "For the three strongest lines above 50 cm⁻¹, the sites with at least 15% of the kinetic energy are: O2 (38%), O1 (34%) and O3 (27%) in the A1 line at 1111 cm⁻¹; O2 (36%), O1 (33%) and O3 (24%) in the B1 line at 72 cm⁻¹; O1 (59%) and O3 (36%) in the A1 line at 168 cm⁻¹. An element's sites are numbered in the structure's order.", "Polar modes are given at their transverse frequencies, with only the Raman area that is scattered within about 15 cm⁻¹ of those. Their longitudinal and oblique waves scatter at other frequencies, up to 1546 cm⁻¹, and are left out of the lines, the total and the shares.", "The remaining notes are on the crystal's structure and ground state.", "The crystal lies 29 meV per atom above another structure of this formula, a measured one (COD 9011344) in space group Pa-3."]}, "run_times": {"this_property": ["r²SCAN DFPT Γ-point phonons, permittivity and Born charges with their ground state (18 atoms, 45 k-points, further k-points of its own for the field's response): 26 s on 16 vCPUs (AMD EPYC).", "r²SCAN DFPT Raman tensors and χ⁽²⁾ with their ground state (18 atoms, 3×3×3 k-mesh, further k-points of its own for the field's response): 37 s on 16 vCPUs (Intel Xeon).", "Together these used 17 vCPU-minutes."]}}